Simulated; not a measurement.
{"formula": "EuZn2Ge2", "space_group": "P4/nmm", "property": "phonon spectrum", "method": {"name": "harmonic phonons by finite displacements in r²SCAN", "program": "The DFT code for the forces and phonopy 4.13 for the interpolation, with our own scripts for the force constants and sums", "known_error": "In our tests on crystals that r²SCAN makes magnetic metals, the highest optical frequency at Γ, without any longitudinal shift, was typically 4% from the measured one and at worst 19% (12 crystals), but it gave a stable ferromagnet (hcp Co) a large imaginary mode in two programs."}, "notes": ["The force constants are from frozen waves at 7 distinct wavevectors, on a superlattice that is at least 12 Å across. The softest waves were calculated again with more k-points.", "The electrons are smeared by 0.15 eV, which weakens any anomaly that comes from the Fermi surface.", "The sums over the modes are given whether or not the crystal survives to each temperature, and leave out anharmonicity, thermal expansion, the electrons' part and the spins' part.", "The k-points can move a metal's low modes far: in our tests a denser mesh raised one by half in one metal, and made a large imaginary one real in another.", "An instability that the Fermi surface causes between the calculated wavevectors could be missed, as could a weak one to a uniform strain.", "The Debye temperature is that of a Debye spectrum with the same mean frequency, and can lie far from the usual one, which rests on the sound waves.", "The dispersion's lines are in the reciprocal axes of the conventional cell, and run from Γ up to the wave that doubles the primitive cell. A point with * is interpolated, which is least sure for the lowest branches, and can make a real mode imaginary.", "The remaining notes are on the crystal's structure and ground state.", "r²SCAN puts Eu's filled 4f levels too high, which narrows the gap of a compound of divalent Eu or closes it, and its volume can be 5% too small.", "r²SCAN can choose the wrong magnetic order in a metal."], "caution": "The crystal's structure or ground state is in some doubt; see the notes after the results.", "structure": {"origin_choice": 2, "cell": {"a": 4.313, "c": 10.484}, "sites": [["Eu", "2c", 0.25, 0.25, 0.2502], ["Zn", "2a", 0.75, 0.25, 0], ["Zn", "2c", 0.25, 0.25, 0.6328], ["Ge", "2b", 0.75, 0.25, 0.5], ["Ge", "2c", 0.25, 0.25, 0.8649]], "relaxed_in": "r²SCAN", "starting_structure": "a calculated one from the Materials Project"}, "values": {"has_imaginary_modes": false, "highest_frequency_cm-1": 247, "optical_frequencies_at_gamma_cm-1": [36, 36, 56, 56, 69, 69, 77, 84, 87, 87, 95, 95, 131, 134, 151, 160, 164, 164, 166, 166, 182, 182, 190, 190, 194, 237, 244], "frequencies_at_zone_boundary_cm-1": {"Z": [30, 30, 33, 33, 50, 50, 56, 58, 68, 68, 91, 91, 92, 92, 103, 107, 131, 158, 165, 165, 166, 166, 177, 182, 183, 183, 190, 190, 237, 246], "M": [59, 59, 67, 67, 83, 83, 89, 89, 92, 92, 102, 102, 118, 118, 129, 129, 137, 137, 154, 154, 169, 169, 180, 180, 192, 192, 194, 194, 245, 245], "X": [61, 61, 66, 66, 71, 71, 82, 82, 85, 85, 88, 88, 108, 108, 118, 118, 135, 135, 176, 176, 177, 177, 179, 179, 181, 181, 192, 192, 244, 244], "R": [64, 64, 66, 66, 70, 70, 71, 71, 83, 83, 88, 88, 113, 113, 118, 118, 139, 139, 175, 175, 177, 177, 177, 177, 181, 181, 191, 191, 244, 244], "A": [68, 68, 72, 72, 79, 79, 81, 81, 96, 96, 100, 100, 118, 118, 129, 129, 140, 140, 153, 153, 168, 168, 182, 182, 192, 192, 193, 193, 245, 245]}, "dispersion_cm-1": {"(ζ, 0, 0)": {"ζ = 0": [0, 0, 0, 36, 36, 56, 56, 69, 69, 77, 84, 87, 87, 95, 95, 131, 134, 151, 160, 164, 164, 166, 166, 181, 181, 190, 190, 194, 237, 244], "ζ = 1/4*": [39, 46, 57, 59, 62, 70, 71, 73, 76, 84, 93, 93, 94, 97, 98, 126, 134, 134, 156, 170, 170, 176, 179, 182, 185, 186, 188, 194, 240, 244], "ζ = 1/2": [61, 61, 66, 66, 71, 71, 82, 82, 85, 85, 88, 88, 108, 108, 118, 118, 135, 135, 176, 176, 177, 177, 179, 179, 181, 181, 192, 192, 244, 244]}, "(ζ, ζ, 0)": {"ζ = 0": [0, 0, 0, 36, 36, 56, 56, 69, 69, 77, 84, 87, 87, 95, 95, 131, 134, 151, 160, 164, 164, 166, 166, 181, 181, 190, 190, 194, 237, 244], "ζ = 1/4*": [49, 52, 60, 68, 71, 82, 83, 87, 87, 96, 96, 97, 98, 99, 105, 123, 131, 134, 147, 171, 175, 178, 179, 183, 185, 187, 190, 196, 242, 244], "ζ = 1/2": [59, 59, 67, 67, 83, 83, 89, 89, 92, 92, 102, 102, 118, 118, 129, 129, 137, 137, 154, 154, 169, 169, 180, 180, 192, 192, 194, 194, 245, 245]}, "(0, 0, ζ)": {"ζ = 0": [0, 0, 0, 36, 36, 56, 56, 69, 69, 77, 84, 87, 87, 95, 95, 131, 134, 151, 160, 164, 164, 166, 166, 181, 181, 190, 190, 194, 237, 244], "ζ = 1/4*": [18, 18, 32, 36, 36, 53, 53, 68, 68, 72, 89, 89, 91, 94, 94, 122, 131, 159, 164, 165, 165, 166, 166, 182, 182, 190, 190, 191, 237, 245], "ζ = 1/2": [30, 30, 33, 33, 50, 50, 56, 58, 68, 68, 91, 91, 92, 92, 103, 107, 131, 158, 165, 165, 166, 166, 177, 182, 183, 183, 190, 190, 237, 246]}}, "density_of_states": {"bin_width_cm-1": 20, "percent_of_modes": [0, 1, 7, 15, 20, 8, 9, 3, 15, 17, 0, 1, 6]}, "mean_frequency_cm-1": 129, "mean_frequency_by_element_cm-1": {"Eu": 80, "Zn": 136, "Ge": 147}, "debye_temperature_of_the_mean_frequency_K": 248, "widest_gap_cm-1": 41, "branch_groups": [{"branches": 28, "range_cm-1": [0, 196], "kinetic_energy_percent": {"Zn": 39, "Ge": 39, "Eu": 21}}, {"branches": 2, "range_cm-1": [237, 247], "kinetic_energy_percent": {"Ge": 52, "Zn": 47}}], "zero_point_energy_meV_per_atom": 24.1, "vibrational_free_energy_meV_per_atom": {"50 K": 23, "100 K": 18, "200 K": -7, "298 K": -43, "600 K": -197, "1000 K": -461}, "vibrational_entropy_J_per_K_mol_atoms": {"50 K": 5.6, "100 K": 15.7, "200 K": 30.3, "298 K": 39.7, "600 K": 56.8, "1000 K": 69.5}, "isochoric_heat_capacity_J_per_K_mol_atoms": {"50 K": 10.3, "100 K": 18.5, "200 K": 23.0, "298 K": 24.0, "600 K": 24.7, "1000 K": 24.9}, "isochoric_specific_heat_at_298_K_J_per_g_K": 0.281, "mean_on_site_force_constant_N_per_m": {"Eu": 63, "Zn": 83, "Ge": 106}, "rms_displacement_along_one_axis_at_298_K_Å": {"Eu": 0.1, "Zn": 0.107, "Ge": 0.097}, "rms_displacement_along_one_axis_at_0_K_Å": {"Eu": 0.039, "Zn": 0.048, "Ge": 0.044}, "rms_displacement_by_axis_at_298_K_Å": {"Eu": {"c": 0.11, "perpendicular to c": 0.094}, "Zn": {"c": 0.097, "perpendicular to c": 0.112}, "Ge": {"c": 0.087, "perpendicular to c": 0.101}}}, "ground_state": {"method": "r²SCAN", "program": "dft", "energy_above_hull_meV_per_atom": 0, "magnetic_order": "antiferromagnetic", "kind_of_order_is_decided_in_this_method": false}, "notes_on_the_results": {"notes": ["The zone's boundary is listed only where a wave doubles the cell. The softest mode there has 49% of its kinetic energy on Ge, 26% on Zn and 25% on Eu, and moves the atoms mostly perpendicular to c. Ge moves furthest.", "The forces are those of its calculated antiferromagnetic order at 0 K.", "The remaining notes are on the crystal's structure and ground state.", "The magnetic order is undecided, since the lowest states are too close to rank with confidence."]}, "run_times": {"this_property": ["r²SCAN single point, 36 runs (spin-polarised): from 54 s (20 atoms, 256 k-points) to 14 min (40 atoms, 128 k-points) on 16 vCPUs, summing to 4.5 h.", "r²SCAN single point, 9 runs (80 atoms, 64 k-points, spin-polarised): 10 to 18 min each on 32 vCPUs (Intel Xeon), summing to 2.1 h.", "phonopy, phonon spectrum and thermal properties from given force constants (10 atoms): 2 s on 4 vCPUs (AMD EPYC).", "phonopy, phonon density of states from given force constants (10 atoms): 3 s on 4 vCPUs (AMD EPYC).", "phonopy, phonon dispersion from given force constants (10 atoms): 2 s on 4 vCPUs (AMD EPYC).", "Together these used 139 vCPU-hours."]}}